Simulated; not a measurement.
{"material": "amorphous SiO₂/largely crystalline HfO₂ with an oxide layer of 75% Ta and 25% Sc", "family": "dipole layers between amorphous silica and largely crystalline hafnia", "design": {"dopant": "Sc", "codopant": "Ta", "share": 75}, "added_cations_1e14_per_cm2": {"Sc": 1.81, "Ta": 5.44}, "method": "Learned potentials made this structure. NEP89 quenched the two films, and PET-MAD relaxed them, and then, with every mass set to 25 u, melted the middle of the stack at 5000 K, held it at 3200 K for 4.5 ps, cooled it to 1400 K in 9 ps and then to 100 K, and relaxed it. r²SCAN at 500 eV (PAW, Γ point, dipole correction) then relaxed it for up to 12 steps, towards 0.12 eV/Å. Atoms tagged 0 stayed where the potentials put them, and those tagged 2 moved as one body. The undoped stacks' and crystalline oxides' values were calculated beforehand in the DFT code, with the same PAW files. A threshold shift is the vacuum step of a blank, which is the same stack with a layer of HfO₂, less this stack's.", "check_against_measurements": "This method missed its check: for six elements, differences between mean shifts were 0.32 V off, where 0.25 was allowed and predicting no change gives 0.44. That supports a large change's direction, and not its size. The other quantities are unchecked. Measured with Sc alone, in other stacks: −0.05 V for a whole film of its oxide, with fixed charge taken out (Adachi et al., ECS Transactions 11(4), 157, 2007).", "limits": "There is no silicon channel, gate metal or fixed charge, and the layer was put at the interface by hand. The potentials have no explicit long-range electrostatics. PET-MAD's energies favour large dipoles more than r²SCAN's do, so it probably exaggerates differences between layers. The slab's free faces can set its gap. The melt's height is fixed by an assumed volume for each oxide, which the added thickness mostly repeats.", "note": "This is one small glass. Its step scatters from glass to glass by 0.6 to 1.2 V, depending on the layer, so only the mean of many is a prediction. A state's shares are as the DFT code divides it among the atoms, and another division would give other shares.", "zero_of_the_shifts": "The blank only adds HfO₂ to HfO₂, which should shift nothing, yet its vacuum step lies 0.26 ± 0.05 V from that of the stack with no layer, for an unknown cause. So the zero of these shifts is unsure by about that much, and those from the blank were mostly more negative than the measured ones. This layer's mean shift is negative from the blank and positive from the stack with no layer, so the calculation doesn't show which way it moves a threshold.", "threshold_shift_of_all_cells_V": {"mean": -0.075, "standard_error": 0.071, "cells": 124, "mean_from_the_stack_with_no_layer": 0.193}, "r2SCAN": {"vacuum_step_hafnia_less_silica_eV": -0.391, "slab_gap_eV": 3.859, "highest_filled_state_shares": {"O": 0.95, "Si": 0.0, "Hf": 0.05, "Sc": 0.0, "Ta": 0.0}, "lowest_empty_state_shares": {"O": 0.32, "Si": 0.0, "Hf": 0.1, "Sc": 0.03, "Ta": 0.54}, "threshold_shift_V": -1.217, "largest_force_left_eV_per_angstrom": 0.076, "dopants": {"Sc": {"effective_coordination_number": 4.14, "oxygen_bond_angstrom": 2.02, "share_of_its_oxygens_on_Si": 0.22, "share_of_its_oxygens_on_Hf": 0.56}, "Ta": {"effective_coordination_number": 4.96, "oxygen_bond_angstrom": 1.94, "share_of_its_oxygens_on_Si": 0.12, "share_of_its_oxygens_on_Hf": 0.62}}, "Si_O_Si_bridges": 46, "oxygens_on_one_Si": 4, "O_O_bonds": 0}, "structure_from_the_learned_potentials": {"cell_angstrom": [10.5, 10.5, 29.0], "elements": "O O O Si O Si O Si O O O Si Si O Si O Si O O Si O O O Si Si O O O Si Si O Si O Si O Si O Si O Si O O Si O Si O O O O Si O O O O O O O O O O Si O Si O Si O O O O O Si O Hf Hf O Hf O O O O O O Hf O Hf Hf O Hf O Hf O O O O O Hf Hf Hf O O Hf O Hf O O O O Hf Hf O O O Hf O O O Hf O O Hf O O O Hf O O O O O O Hf O Hf O O O Hf O O Hf O O Hf O O O O O O O O Sc Ta O O O Ta O O O Ta Sc O O Ta Ta O O O Ta", "tags": "11101001101000111110100100000011100101010110010010110101001111001000111022211212212212111122111211121212112121212212112221222121211121221212122111111111111111111111111111", "positions_angstrom": [[2.7, 5.856, 9.774], [2.106, 1.212, 16.078], [4.417, 0.263, 9.596], [3.048, 6.274, 8.269], [5.664, 5.59, 9.49], [3.704, 4.766, 5.804], [3.866, 1.414, 7.314], [4.013, 0.251, 11.175], [1.745, 7.258, 11.648], [5.513, 8.206, 5.189], [8.799, 6.138, 13.343], [8.765, 9.824, 6.122], [5.03, 0.634, 8.131], [2.208, 0.648, 5.365], [1.658, 8.846, 11.311], [6.2, 8.228, 9.858], [5.615, 7.104, 8.826], [8.865, 7.451, 11.056], [8.397, 1.832, 9.786], [8.962, 6.721, 6.313], [2.908, 4.476, 11.845], [8.94, 5.704, 7.593], [10.147, 10.12, 5.278], [2.904, 6.077, 11.368], [7.987, 1.631, 8.108], [7.657, 6.452, 5.342], [0.04, 3.918, 8.75], [5.44, 9.821, 7.24], [5.764, 9.775, 5.633], [8.961, 4.293, 8.389], [6.806, 8.055, 12.482], [7.911, 6.795, 12.221], [0.594, 1.234, 9.009], [3.611, 1.467, 5.714], [2.461, 5.691, 5.201], [6.692, 4.759, 10.439], [8.666, 0.412, 7.312], [6.576, 9.073, 11.193], [1.766, 6.825, 7.448], [0.691, 10.116, 8.876], [6.324, 6.992, 7.387], [8.103, 4.638, 9.672], [2.61, 3.044, 11.124], [6.371, 1.542, 8.181], [6.106, 6.777, 5.781], [0.147, 9.304, 11.744], [8.414, 3.063, 7.459], [5.112, 5.533, 5.378], [1.81, 9.348, 9.766], [1.471, 6.856, 5.839], [6.888, 5.668, 11.728], [9.811, 9.367, 9.3], [4.819, 0.511, 5.037], [0.7, 4.995, 13.886], [8.879, 8.308, 6.718], [6.484, 3.218, 10.953], [3.632, 4.993, 7.424], [3.628, 3.132, 5.392], [4.164, 6.778, 12.07], [0.975, 2.731, 11.181], [9.35, 8.984, 10.799], [3.956, 9.21, 14.864], [1.202, 9.896, 5.784], [1.726, 8.403, 5.304], [7.947, 2.46, 11.283], [1.096, 9.805, 7.388], [4.09, 7.516, 8.468], [7.354, 10.024, 5.305], [5.375, 10.004, 11.811], [2.542, 3.057, 9.463], [0.912, 2.747, 9.506], [10.402, 6.494, 5.571], [4.065, 9.407, 23.529], [9.322, 9.402, 23.541], [5.212, 0.654, 23.963], [2.979, 9.346, 19.891], [1.627, 4.177, 20.252], [0.286, 2.402, 22.144], [1.221, 2.435, 18.395], [5.537, 5.906, 22.144], [5.208, 4.157, 23.958], [4.045, 7.685, 20.008], [4.061, 5.903, 23.528], [8.068, 2.402, 21.958], [5.54, 0.857, 18.5], [1.403, 0.654, 22.426], [9.41, 4.046, 20.093], [0.59, 7.664, 18.379], [6.818, 4.146, 20.361], [8.121, 5.784, 19.847], [0.288, 9.404, 22.146], [8.063, 5.906, 21.957], [2.222, 9.113, 17.904], [9.79, 6.209, 18.86], [4.106, 4.183, 20.255], [1.398, 7.653, 22.422], [5.437, 4.062, 18.795], [2.739, 2.292, 19.794], [7.472, 7.686, 20.138], [2.772, 0.659, 23.901], [0.351, 2.124, 16.491], [10.465, 7.648, 23.956], [3.113, 5.94, 19.819], [5.207, 7.654, 23.959], [7.264, 5.156, 18.125], [6.83, 0.693, 20.245], [8.026, 0.654, 23.919], [6.087, 9.083, 16.192], [4.062, 2.403, 23.53], [1.734, 0.59, 20.35], [2.811, 5.9, 21.939], [7.405, 2.281, 15.549], [1.399, 4.152, 22.423], [2.816, 9.415, 21.941], [4.225, 2.483, 18.334], [5.543, 9.407, 22.149], [8.321, 2.364, 19.809], [6.823, 2.493, 18.269], [2.768, 4.155, 23.897], [9.32, 2.4, 23.54], [0.283, 5.901, 22.14], [9.624, 9.026, 18.124], [8.022, 7.655, 23.914], [6.653, 4.155, 22.44], [10.465, 4.151, 23.958], [5.739, 7.217, 14.889], [2.815, 2.402, 21.94], [1.164, 9.348, 15.391], [2.769, 7.656, 23.891], [9.328, 0.728, 19.719], [8.149, 9.607, 19.584], [7.995, 8.362, 16.041], [9.317, 5.9, 23.54], [6.914, 9.882, 17.987], [8.022, 4.153, 23.914], [8.072, 9.412, 21.958], [0.364, 4.336, 18.655], [10.469, 0.651, 23.961], [1.457, 7.761, 20.237], [6.657, 0.655, 22.443], [4.161, 0.461, 19.843], [5.542, 2.404, 22.15], [6.652, 7.655, 22.441], [1.742, 5.926, 18.212], [0.741, 4.122, 16.522], [7.828, 1.432, 12.56], [6.7, 10.426, 14.736], [4.302, 5.559, 18.139], [9.222, 3.102, 17.704], [3.561, 1.765, 11.602], [5.108, 7.728, 17.285], [1.279, 5.786, 15.682], [2.738, 9.952, 16.162], [8.933, 3.582, 12.014], [0.153, 7.334, 16.356], [2.945, 9.697, 11.901], [9.682, 9.097, 15.961], [9.241, 9.795, 14.176], [9.834, 2.508, 14.515], [5.773, 4.418, 16.317], [8.237, 0.901, 14.378], [4.767, 8.086, 13.394], [9.488, 0.555, 16.282], [7.971, 9.837, 10.993], [4.867, 6.163, 16.308], [7.637, 3.767, 16.64], [4.589, 10.442, 16.987], [3.216, 6.128, 15.507], [8.638, 4.725, 15.408], [9.54, 4.305, 13.72]]}, "structure_after_r2SCAN": {"cell_angstrom": [10.5, 10.5, 29.0], "elements": "O O O Si O Si O Si O O O Si Si O Si O Si O O Si O O O Si Si O O O Si Si O Si O Si O Si O Si O Si O O Si O Si O O O O Si O O O O O O O O O O Si O Si O Si O O O O O Si O Hf Hf O Hf O O O O O O Hf O Hf Hf O Hf O Hf O O O O O Hf Hf Hf O O Hf O Hf O O O O Hf Hf O O O Hf O O O Hf O O Hf O O O Hf O O O O O O Hf O Hf O O O Hf O O Hf O O Hf O O O O O O O O Sc Ta O O O Ta O O O Ta Sc O O Ta Ta O O O Ta", "tags": "11101001101000111110100100000011100101010110010010110101001111001000111022211212212212111122111211121212112121212212112221222121211121221212122111111111111111111111111111", "positions_angstrom": [[2.632, 5.839, 9.742], [1.727, 1.038, 15.855], [4.394, 0.272, 9.575], [3.048, 6.274, 8.269], [5.644, 5.61, 9.475], [3.704, 4.766, 5.804], [3.866, 1.414, 7.314], [4.013, 0.253, 11.155], [1.755, 7.248, 11.657], [5.513, 8.206, 5.189], [8.805, 6.128, 13.31], [8.765, 9.824, 6.122], [5.03, 0.634, 8.131], [2.208, 0.648, 5.365], [1.668, 8.831, 11.306], [6.235, 8.255, 9.8], [5.615, 7.117, 8.821], [8.871, 7.424, 11.02], [8.371, 1.804, 9.756], [8.962, 6.721, 6.313], [2.932, 4.482, 11.821], [8.94, 5.704, 7.593], [10.147, 10.12, 5.278], [2.903, 6.072, 11.319], [7.987, 1.631, 8.108], [7.657, 6.452, 5.342], [0.04, 3.918, 8.75], [5.44, 9.821, 7.24], [5.764, 9.775, 5.633], [8.961, 4.293, 8.389], [6.8, 8.034, 12.422], [7.909, 6.781, 12.195], [0.588, 1.225, 9.026], [3.611, 1.467, 5.714], [2.461, 5.691, 5.201], [6.668, 4.766, 10.405], [8.666, 0.412, 7.312], [6.604, 9.065, 11.155], [1.766, 6.825, 7.448], [0.7, 10.107, 8.882], [6.324, 6.992, 7.387], [8.083, 4.647, 9.65], [2.613, 3.045, 11.121], [6.371, 1.542, 8.181], [6.106, 6.777, 5.781], [0.16, 9.296, 11.728], [8.414, 3.063, 7.459], [5.112, 5.533, 5.378], [1.827, 9.336, 9.761], [1.471, 6.856, 5.839], [6.894, 5.637, 11.712], [9.83, 9.335, 9.284], [4.819, 0.511, 5.037], [0.563, 4.806, 13.8], [8.879, 8.308, 6.718], [6.403, 3.218, 10.845], [3.632, 4.993, 7.424], [3.628, 3.132, 5.392], [4.21, 6.808, 11.861], [0.977, 2.74, 11.183], [9.367, 8.956, 10.785], [3.674, 9.078, 14.674], [1.202, 9.896, 5.784], [1.726, 8.403, 5.304], [7.831, 2.429, 11.206], [1.096, 9.805, 7.388], [4.09, 7.516, 8.468], [7.354, 10.024, 5.305], [5.382, 9.991, 11.736], [2.54, 3.049, 9.459], [0.91, 2.745, 9.513], [10.402, 6.494, 5.571], [3.598, 9.283, 23.278], [8.855, 9.278, 23.291], [4.745, 0.53, 23.712], [2.551, 9.221, 19.657], [1.201, 4.066, 20.003], [-0.182, 2.278, 21.894], [0.819, 2.307, 18.169], [5.07, 5.782, 21.894], [4.741, 4.033, 23.708], [3.621, 7.559, 19.763], [3.594, 5.78, 23.278], [7.601, 2.278, 21.708], [5.121, 0.734, 18.298], [0.936, 0.53, 22.176], [8.972, 3.93, 19.857], [0.174, 7.528, 18.161], [6.381, 4.029, 20.106], [7.689, 5.665, 19.593], [-0.179, 9.28, 21.895], [7.596, 5.782, 21.707], [1.838, 8.96, 17.656], [9.382, 6.083, 18.635], [3.691, 4.079, 20.014], [0.931, 7.529, 22.172], [5.002, 3.929, 18.547], [2.307, 2.147, 19.565], [7.075, 7.571, 19.873], [2.305, 0.535, 23.651], [-0.012, 1.971, 16.284], [9.998, 7.525, 23.706], [2.701, 5.816, 19.571], [4.74, 7.531, 23.709], [6.846, 5.031, 17.86], [6.4, 0.557, 20.007], [7.559, 0.531, 23.669], [5.757, 8.976, 16.033], [3.595, 2.28, 23.28], [1.289, 0.458, 20.089], [2.344, 5.777, 21.689], [7.044, 2.068, 15.383], [0.932, 4.028, 22.173], [2.35, 9.291, 21.691], [3.802, 2.341, 18.122], [5.076, 9.283, 21.899], [7.884, 2.244, 19.587], [6.4, 2.363, 18.037], [2.301, 4.032, 23.647], [8.853, 2.276, 23.29], [-0.184, 5.777, 21.89], [9.254, 8.913, 17.897], [7.555, 7.531, 23.664], [6.186, 4.031, 22.19], [9.998, 4.027, 23.708], [5.471, 7.099, 14.686], [2.348, 2.278, 21.69], [0.859, 9.133, 15.104], [2.302, 7.532, 23.641], [8.91, 0.622, 19.516], [7.757, 9.494, 19.363], [7.664, 8.213, 15.816], [8.85, 5.776, 23.289], [6.572, 9.814, 17.751], [7.555, 4.029, 23.664], [7.605, 9.288, 21.708], [-0.069, 4.204, 18.431], [10.002, 0.527, 23.711], [1.029, 7.63, 19.995], [6.19, 0.532, 22.193], [3.734, 0.326, 19.632], [5.075, 2.28, 21.9], [6.185, 7.531, 22.19], [1.34, 5.794, 17.925], [0.317, 3.982, 16.319], [7.589, 1.396, 12.439], [6.379, 10.218, 14.459], [3.906, 5.442, 17.878], [8.813, 2.944, 17.488], [3.556, 1.761, 11.594], [4.861, 7.576, 17.09], [1.036, 5.664, 15.617], [2.377, 9.783, 15.922], [8.849, 3.513, 11.903], [-0.209, 7.19, 16.143], [2.961, 9.688, 11.884], [9.344, 8.923, 15.725], [8.936, 9.64, 13.947], [9.547, 2.361, 14.36], [5.389, 4.237, 16.05], [7.922, 0.747, 14.232], [4.686, 8.142, 13.218], [9.135, 0.391, 16.047], [8.0, 9.825, 10.967], [4.587, 6.029, 16.071], [7.245, 3.604, 16.425], [4.216, 10.287, 16.798], [2.941, 6.034, 15.278], [8.246, 4.545, 15.184], [9.377, 4.201, 13.628]]}, "run_times": ["melt and quench of 2 cells with the learned potential PET-MAD, 64 runs (170 atoms): 2,195 to 5,505 s each on 4 vCPUs (AMD EPYC, Intel Xeon).", "r²SCAN relaxation, 126 runs (170 atoms): 146 to 971 s each on 16 vCPUs (AMD EPYC, Intel Xeon).", "HSE06 single point, 4 runs (170 atoms): 446 to 531 s each on 16 vCPUs (AMD EPYC)."]}